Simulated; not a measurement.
{"formula": "RbKGeI4", "space_group": "I4mm", "property": "orbital make-up of the electronic states", "method": {"name": "r²SCAN+rVV10, with Löwdin's projections of the states", "program": "our DFT code", "known_error": "In our tests on 61 crystals, our DFT code and VASP agreed within 0.05 eV on a centre and 1 point on a share nine times in ten, but another choice of orbitals often changes a share by 10 to 60% of itself, and typically moves a centre by 0.1 eV, or by 0.3 for an early metal's d and 0.7 for a metal's p."}, "notes": ["Our DFT code projects the states on free atoms' orbitals, made orthogonal by Löwdin's method, and our own script averages over energy, so counts and shares are approximate.", "A shell's centre is the mean energy of the middle 80% of its filled states, over all its element's atoms, and its marks are the means around their 10% and 90% points. Its count includes its share of the bonds, so a formally empty shell has one too.", "Energies are from the valence-band top, and states are counted down to −17 eV. A shell may have gaps between its marks, so its centre is a mean and needn't be a level. Weight in a distant band can pull a mark far out, and the centre too.", "The shares of the highest filled and the lowest empty state are means over any states that are degenerate with them. Those within 0.3 eV can differ, since a flatter band nearby can outweigh that state.", "The rest of the states lies in shells that aren't named, such as most elements' outer s, or in no orbital, as between the atoms. Most metals' empty p shells aren't projected on, so their neighbours' counts and shares take in part of that weight.", "These states are calculated without spin–orbit coupling, which would split I 5p and Rb 4p.", "The remaining notes are on the crystal's structure and ground state.", "With spin–orbit coupling a gap in r²SCAN+rVV10 is usually too narrow, so it needn't be nearer the real one than the gap without."], "caution": "The crystal's structure or ground state is in some doubt; see the notes after the results.", "structure": {"cell": {"a": 5.771, "c": 17.996}, "sites": [["Rb", "2a", 0, 0, 0], ["K", "2a", 0, 0, 0.2752], ["Ge", "2a", 0, 0, 0.639], ["I", "2a", 0, 0, 0.4691], ["I", "2a", 0, 0, 0.8029], ["I", "4b", 0, 0.5, 0.1396]], "relaxed_in": "r²SCAN+rVV10", "starting_structure": "a calculated one from the Alexandria database"}, "values": {"filled_shells": {"Rb 4p": {"electrons_per_atom": 6.0, "centre_eV": -11.18, "lower_mark_eV": -11.2, "upper_mark_eV": -11.2}, "K 3p": {"electrons_per_atom": 6.0, "centre_eV": -14.28, "lower_mark_eV": -14.3, "upper_mark_eV": -14.3}, "Ge 4s": {"electrons_per_atom": 1.9, "centre_eV": -7.19, "lower_mark_eV": -11.2, "upper_mark_eV": -1.1}, "Ge 4p": {"electrons_per_atom": 2.0, "centre_eV": null, "lower_mark_eV": null, "upper_mark_eV": -2.1}, "I 5p": {"electrons_per_atom": 5.4, "centre_eV": -2.27, "lower_mark_eV": -4.1, "upper_mark_eV": -1.4}}, "shares_within_0.3_eV_of_the_valence_band_top_percent": {"I 5p": 60, "Ge 4s": 31, "Ge 4p": 6, "the rest": 3}, "shares_within_0.3_eV_of_the_conduction_band_bottom_percent": {"Ge 4p": 77, "I 5p": 7, "the rest": 17}, "shares_of_the_highest_filled_state_percent": {"I 5p": 64, "Ge 4s": 34, "the rest": 2}, "shares_of_the_lowest_empty_state_percent": {"Ge 4p": 79, "I 5p": 3, "the rest": 18}}, "ground_state": {"method": "r²SCAN+rVV10", "program": "our DFT code", "energy_above_hull_meV_per_atom": 54, "magnetic_order": "none"}, "notes_on_the_results": {"notes": ["Part of Ge 4p lies far down, among the s bands, which pull its lower mark down to −12.7 eV, and can pull its centre too, which comes out at −4.80 eV, so neither is given as a value.", "The highest energy at which Rb 4p holds most of the states is −11.10 eV, and the next band begins 1.90 eV above that. The highest energy at which K 3p holds most of the states is −14.25 eV, and the next band begins 0.45 eV above that.", "The remaining notes are on the crystal's structure and ground state.", "At its size, the gap in r²SCAN+rVV10 is typically 20 to 40% too narrow, by our tests, and can be under half the real one."]}, "run_times": {"this_property": ["Our DFT code, r²SCAN+rVV10 single point with density of states (7 atoms, 5×5×5 k-mesh, 10×10×10 k-mesh for the density of states): 29 s on 16 vCPUs (Intel Xeon)."]}}